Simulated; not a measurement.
{"formula": "Pd5Pt4Au", "space_group": "P4/mmm", "property": "magnetocrystalline anisotropy and orbital moments", "method": {"name": "r²SCAN with spin–orbit coupling, in the projected form, by second variation, summed by tetrahedra", "program": "dft", "known_error": "On 20 ferromagnetic metals in our tests, given their measured structures and orders, it had the measured easy direction for 16 and the anisotropy constant within a factor of two for 10, but another order can reverse its sign. r²SCAN has no unique form for spins that can tilt. On 60 random magnets with small cells, in the DFT code but with smearing, older PAW data and coarser k-meshes, the spin–orbit part in its multicollinear form, which we trust less, differed from the projected form's by a median of 21%, and had the other sign for 6. In the projected form, second variation came within 10% of self-consistent runs for 56 of the 58 of those that had both."}, "notes": ["With so heavy an element, second variation can be a third off a self-consistent result.", "The anisotropy is for 0 K, and includes the dipolar energy. We haven't tested the orbital moments against measurements.", "An element's sites are numbered as they come in the structure."], "caution": "The crystal's structure or ground state is in some doubt; see the notes after the results.", "values": {"anisotropy_constant_MJ_per_m3": 1.05, "anisotropy_energy_meV_per_magnetic_atom": 0.11, "easy_axis": "c", "direction_is_clear_of_the_k_point_error": true, "spin_magnetisation_T": 0.2, "orbital_moments_μB": {"spins along c": {"Pd1": -0.007, "Pd2": -0.003, "Pd3": 0.006, "Pt1": 0.101, "Pt2": 0.086, "Au": 0.007}, "spins along a": {"Pd1": -0.021, "Pd2": -0.026, "Pd3": -0.006, "Pt1": 0.13, "Pt2": 0.143, "Au": 0.01}}}, "structure": {"cell": {"a": 2.782, "c": 19.759}, "sites": [["Pd", "1a", 0, 0, 0], ["Pd", "2g", 0, 0, 0.1977], ["Pd", "2g", 0, 0, 0.3953], ["Pt", "2h", 0.5, 0.5, 0.0991], ["Pt", "2h", 0.5, 0.5, 0.2962], ["Au", "1d", 0.5, 0.5, 0.5]], "relaxed_in": "r²SCAN", "starting_structure": "a calculated one from the Alexandria database"}, "ground_state": {"method": "r²SCAN", "program": "dft", "energy_above_hull_meV_per_atom": 15, "magnetic_order": "ferromagnetic", "kind_of_order_is_decided_in_this_method": false}, "notes_on_the_results": {"notes": ["Spin–orbit coupling is added to the collinear state by second variation. In r²SCAN the spin moments within atomic spheres are Pd1 0.29, Pd2 0.33, Pd3 0.21, Pt1 0.34, Pt2 0.31 μB. The magnetic atoms are taken to be those of Pd1, Pd2, Pd3, Pt1 and Pt2.", "The easy axis is c. Spins at right angles to it, along a, cost 0.112 meV per magnetic atom more, so K = 1.05 MJ/m³, to within about 0.14 from the k-points and how they are summed.", "In meV per magnetic atom, the energy along a less that along c is made of +0.109 from spin–orbit coupling in second variation with smearing, +0.003 from removing the smearing and +0.000 from the dipolar fields between the atoms (without a sample's shape). Half the change in each element's spin–orbit energy is Pd +0.016, Pt −0.109, Au −0.018. That splits what two elements cause together equally between them, and would add up to the first part if second order were exact. Here the shares add up to −0.112, which is far from it, so they are at best a rough guide to which element causes the anisotropy.", "Orbital moments are means over a site's atoms, projected on orthogonalised (Löwdin) atomic orbitals, in second variation, and positive where parallel to the atom's spin.", "The anisotropy field 2|K|/M would be 13.4 T and the hardness 5.82, but no field, magnetic hardness or energy product is given as a value where μ₀M is under 0.2 T.", "The dipolar part is summed over the spin density of the run without spin–orbit coupling. It leaves out each atom's field on itself, taking an atom to be all the points that lie nearest to it.", "In its projected form, r²SCAN sees the spin density only along the direction that is being tested, so a tilt of the spins away from that direction has no exchange field.", "By the DFT code's own check, second variation's spin–orbit part may be off even in sign, through terms of higher order in the coupling or too coarse a k-mesh.", "The finest k-mesh has 6,534 points. The directions' energies are summed on it by tetrahedra, which have no smearing but converge more slowly with the k-mesh. The density, the spin and orbital moments and the elements' shares have a Gaussian smearing of 0.1 eV. The PAW data and the cutoff, of 627 eV, are the defaults of the DFT code.", "The remaining notes are on the crystal's structure and ground state.", "The magnetic order is undecided, since the lowest states are too close to rank with confidence. DFT often gives a metal weak moments that the real one lacks, so this one's may not be real.", "The moments vanish in a run with spin–orbit coupling, so the magnetic order that is given may exist only without it."]}, "run_times": {"this_property": ["r²SCAN single point (10 atoms, 242 k-points, spin-polarised): 58 s on 4 vCPUs (Intel Xeon).", "NumPy and SciPy, dipolar sum over the spin density: 10 s on 4 vCPUs (Intel Xeon).", "r²SCAN single point with force-theorem magnetic anisotropy, continued from the converged state, 3 runs (10 atoms, 242 k-points, spin-polarised): from 2.2 min to 15 min (6,534-point k-mesh for the non-self-consistent bands) on 4 vCPUs (Intel Xeon), summing to 24 min.", "Together these used 1.7 vCPU-hours."]}}